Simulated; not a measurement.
{"material": "amorphous Al₅₄Si₂₈B₁₈ oxide", "family": "silicate glasses and oxynitrides", "design": {"base": "Al", "second": "Si", "second_percent": 28, "third": "B", "third_percent": 18, "fourth": null, "fourth_percent": 0, "nitrogen": 0}, "nominal_atomic_percent": {"Al": 20.45, "B": 6.82, "O": 62.12, "Si": 10.61}, "method": "The learned potential PET-MAD-S 1.6 cooled 6 melts of about 102 atoms (starting temperature 4100 to 4400 K) at 110 to 120 K/ps, with its pressure corrected to DFT's, to 45% of their starting temperature, and then to 300 K in a few ps. r²SCAN+rVV10 then relaxed each glass's atoms and volume at 0 K. Springs kept the hot anions from pairing. So fast a quench leaves more disorder than a real glass has, and the composition may really crystallise or unmix. VASP then calculated the cells in r²SCAN+rVV10 at one k-point, without spin. A cell counts as relaxed if no force is over 0.15 eV/Å. A learned potential proposes how the ions follow a strain or a field, and directions in which it slides are pinned. That can leave one cell's modulus a fifth too high. The moduli are Voigt's averages, an upper bound. Neighbours are counted within 1.32 times the cation's usual distance to its three nearest anions, and their means are over the cations. The mean bond length averages each kind of bond's median. The formation energy is from the elements' crystals and molecules, whose runs had their own cutoff and k-meshes, with no correction. The electrons' responses are plain r²SCAN's. The spectrum is of independent electrons on a finer mesh, with the empty bands raised by HSE06's shift. Tauc's line is fitted where α is 30,000 to 200,000 per cm, and no gap is given where it ends well below the cells' lowest transitions. The index is at 633 nm, from ε∞ in a finite field, with that spectrum's dispersion.", "check_against_measurements": {"summary": "Against measurements on dense films and bulk glasses of oxides and oxynitrides, this method's mean error, and its root-mean-square error in a change, were: density 1% low and 5% (45 cases); Young's modulus 18% low and 21% (29 cases); index 1% high and 3% (34 cases); dielectric constant κ 3% low and 37% (76 cases); Tauc gap 13% low and 23% (31 cases, and 1 with no value). Over amorphous materials of all sorts, they were 1% high and 2% for 50 bond lengths, and 1% high and 13% for 53 coordination numbers. No formation energy or thermal conductivity was compared.", "properties": {"density": {"bar": "met", "least_change_taken_as_resolved": "12%"}, "Young's modulus": {"bar": "missed, with an error in a change of 21% (23% among films), against a bar of 11% and 64% for predicting no change", "least_change_taken_as_resolved": "26%"}, "refractive index": {"bar": "missed, with an error in a change of 4.1% among films, against a bar of 3.5% and 19% for predicting no change", "least_change_taken_as_resolved": "7%"}, "dielectric constant κ": {"bar": "missed, with an error in a change of 37% (45% among films), against a bar of 15% and 90% for predicting no change", "least_change_taken_as_resolved": "45%"}, "Tauc gap": {"bar": "missed, with an error in a change of 23%, against a bar of 9% and 39% for predicting no change", "least_change_taken_as_resolved": "26%"}, "mean bond length": {"bar": "missed, with an error in a change of 2.7% among films, against a bar of 2% and 22% for predicting no change", "least_change_taken_as_resolved": "4%"}, "mean coordination number": {"bar": "missed, with an error in a change of 13% (15% among films), against a bar of 10% and 69% for predicting no change", "least_change_taken_as_resolved": "17%"}}}, "density_g_per_cm3": {"mean": 2.54, "standard_error": 0.05, "cells": 6}, "youngs_modulus_gpa": {"mean": 88.465, "standard_error": 5.982, "cells": 6}, "refractive_index": {"mean": 1.551, "standard_error": 0.012, "cells": 4}, "static_dielectric_constant": {"mean": 5.566, "standard_error": 0.313, "cells": 4}, "tauc_gap_ev": {"mean": 6.426, "standard_error": 0.088, "cells": 4}, "mean_coordination": {"mean": 4.017, "standard_error": 0.032, "cells": 6}, "mean_bond_length_angstrom": {"mean": 1.689, "standard_error": 0.003, "cells": 6}, "formation_energy_ev_per_atom": {"mean": -2.986, "standard_error": 0.009, "cells": 6}, "reuss_lower_bound_on_youngs_modulus_gpa": 72.215, "neighbours": {"Al": {"O": {"number": 4.365, "median_distance_angstrom": 1.796}}, "B": {"O": {"number": 3.0, "median_distance_angstrom": 1.368}}, "O": {"Al": {"number": 1.44, "median_distance_angstrom": 1.796}, "B": {"number": 0.33, "median_distance_angstrom": 1.368}, "Si": {"number": 0.681, "median_distance_angstrom": 1.62}}, "Si": {"O": {"number": 4.0, "median_distance_angstrom": 1.62}}}, "spectrum": {"note": "Near and below the gap it includes the defect states that so fast a quench leaves.", "photon_energy_ev": [5.4, 5.9, 6.4, 6.9, 7.4, 7.9, 8.4, 8.9, 9.4], "epsilon_2": [0.0, 0.005, 0.019, 0.078, 0.16, 0.295, 0.489, 0.75, 1.017]}, "notes_on_the_results": {"remarks": ["HSE06's highest filled and lowest empty levels at Γ, which may be a defect's, lie 5.72, 5.87, 5.70, 5.59 eV apart in the cells. It puts the six levels on each side of the gap 1.15 eV further apart, on average, than r²SCAN does.", "Tauc's line is fitted to the cells' mean r²SCAN spectrum of independent electrons, raised by that much, where α is 30,000 to 200,000 cm⁻¹. α first reaches 10,000 cm⁻¹ at 6.65 eV and 100,000 cm⁻¹ at 8.30 eV.", "The cells' own indices are 1.546, 1.577, 1.560, 1.519, and those cells' mean density is 2.510 g/cm³."]}, "run_times": ["melt and quench on the learned potential PET-MAD-S 1.6 (with VASP's single points, to correct its pressure), 5 runs (103 atoms): 3,264 to 7,082 s each on 4 vCPUs (AMD EPYC, Intel Xeon).", "r²SCAN+rVV10 relaxation in VASP, 6 runs (100 to 103 atoms): 248 to 486 s each on 16 vCPUs (AMD EPYC, Intel Xeon).", "r²SCAN response to a field in VASP, 4 runs (103 atoms): 761 to 1,154 s each on 16 vCPUs (AMD EPYC, Intel Xeon).", "r²SCAN+rVV10 force constants in VASP, 4 runs (103 atoms): 400 to 568 s each on 16 vCPUs (AMD EPYC, Intel Xeon).", "r²SCAN+rVV10 elastic constants in VASP, 6 runs (100 to 103 atoms): 514 to 1,048 s each on 16 vCPUs (AMD EPYC, Intel Xeon).", "HSE06 levels in VASP, 4 runs (103 atoms): 121 to 152 s each on 16 vCPUs (AMD EPYC, Intel Xeon).", "r²SCAN optical spectrum in VASP, 4 runs (103 atoms): 344 to 487 s each on 16 vCPUs (AMD EPYC, Intel Xeon).", "r²SCAN response to a field in VASP (again, by damped steps, as the Born charges had missed their sum rule) (103 atoms): 2,002 s on 16 vCPUs (AMD EPYC).", "melt and quench on the learned potential PET-MAD-S 1.6 (100 atoms): 6,845 s on 4 vCPUs (AMD EPYC)."]}